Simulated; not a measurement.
{"formula": "RhSbAs", "space_group": "P2_1/c", "property": "point defect", "of": {"defect": "As vacancy"}, "method": {"name": "r²SCAN supercell at one k-point, searched from several starting structures in PBEsol, corrected for its size, and set against HSE06's band edges", "program": "VASP 6.6.1, with our DFT code for the band edges and the permittivity, and pydefect 0.10.1 for the correction"}, "notes": ["Charges from +3 to −1 were calculated, in a supercell of 72 atoms whose images lie 11.7 Å apart. There, at one mean-value k-point, away from Γ, VASP relaxed eight defect structures with PBEsol, and then, with r²SCAN, the best at each charge that the defect held. A relaxation stops, often at its first step in the second functional, once it is predicted to gain under 4 meV more in the first or 8 meV in the second, and that gain is counted. One that runs out of steps may have up to 50 meV left. The size correction (after Kumagai and Oba) uses a static permittivity of 29 to 31 by axis, from our DFT code's perturbation theory with r²SCAN. That functional gives this crystal a direct gap of only 0.50 eV, so the permittivity is a rough one, from a coarse k-mesh that avoids the points of high symmetry.", "This method can miss carriers that trap themselves on low-spin Co in its oxides, so it may miss one on Rh here, and a shallow level may in truth be deep."], "caution": "The crystal's structure or ground state is in some doubt; see the notes after the results.", "structure": {"cell": {"a": 6.384, "b": 6.352, "c": 6.433, "beta": 114.83}, "sites": [["Rh", "4e", 0.2152, 0.008, 0.2062], ["Sb", "4e", 0.3445, 0.6285, 0.134], ["As", "4e", 0.1524, 0.1368, 0.8252]], "relaxed_in": "r²SCAN", "starting_structure": "a calculated one from the Materials Project"}, "values": {"host_band_gap_eV": 0.59, "stable_charges": [0, -1], "transition_levels": [{"charges": "0/-1", "above_valence_band_eV": 0.01, "below_conduction_band_eV": 0.58, "kind": "shallow acceptor"}], "formation_energy_with_fermi_level_at_valence_band_top_eV": {"0": 2.24, "-1": 2.25}, "formation_energy_with_fermi_level_in_mid_gap_eV": 1.95, "growth_for_these_energies": {"favours_the_defect": "most", "chemical_potentials_from_elements_at_0_K_eV": {"As": -0.63}, "in_equilibrium_with": ["solid RhSb from the Materials Project"]}, "opposite_growth": {"chemical_potentials_from_elements_at_0_K_eV": {"As": -0.23}, "in_equilibrium_with": ["solid RhAs₃ from the Materials Project", "solid RhSb₃ from the Materials Project"], "adds_to_formation_energy_eV": 0.41}}, "ground_state": {"method": "r²SCAN", "program": "our DFT code", "energy_above_hull_meV_per_atom": 0, "magnetic_order": "none"}, "notes_on_the_results": {"notes": ["Aligned by the mean electrostatic potential, HSE06's valence-band top lies 0.17 eV below r²SCAN's, and its conduction-band bottom level with r²SCAN's, whose gap is 0.42 eV with the supercell's settings. These values leave out spin–orbit coupling, which narrows the ground state's gap by 0.03 eV. Unless it is said below, a deep level stays put while those edges move, so its depth changes by that edge's shift.", "The level (0/−1) is shallow: no deeper state of its hole was found by a search that began in PBEsol, and a hydrogen-like model with a calculated band mass of 0.43 free-electron masses binds it by under 0.01 eV.", "At a charge of −1, its 3 nearest Rh (at first 2.46 Å away) move about 0.15 Å outwards, and its nearest Sb (at first 2.67 Å away) moves about 0.3 Å inwards.", "The remaining notes are on the crystal's structure and ground state.", "In r²SCAN, a gap as narrow as this crystal's is often half the real one, or less."], "on_the_method": {"known_error": "This sort of defect wasn't checked systematically, but donors' levels deeper than 0.1 eV were 0.4 eV from measured ones on average, and anion vacancies' 0.6 eV; formation energies were 0.5 eV off for Schottky and Frenkel pairs, nearly all in halides, and a like calculation of neutral oxygen vacancies was 0.8 eV off."}}, "run_times": {"this_property": ["Our DFT code, r²SCAN single point (12 atoms, 40 k-points): 6 s on 4 vCPUs (AMD EPYC 9R45).", "Our DFT code, HSE06 single point with band energies (12 atoms, 72 k-points, bands at 8 k-points): 3.7 min on 16 vCPUs (AMD EPYC).", "Our DFT code, r²SCAN single point with band energies (12 atoms, 90 k-points, bands at 4 k-points): 15 s on 4 vCPUs (AMD EPYC).", "Our DFT code, r²SCAN DFPT permittivity and Born charges with their ground state (12 atoms, 36 k-points): 2.7 min on 16 vCPUs (AMD EPYC).", "Our DFT code, r²SCAN DFPT Γ-point phonons with their ground state (12 atoms, 36 k-points): 12 min on 16 vCPUs (AMD EPYC).", "pydefect, finite-size charge corrections, 7 runs: 2 to 3 s each on 4 vCPUs, summing to 15 s.", "Its runs, timed or not, include those on the perfect crystal, and any on an element, but not those behind its hull of competing phases."]}}